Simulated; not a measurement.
{"formula": "In4As3P", "space_group": "P-43m", "property": "Bader charges", "method": {"name": "r²SCAN+rVV10, with Bader's analysis of the density", "program": "our DFT code", "known_error": "In our tests on over 100 crystals, our DFT code's and VASP's mean charges of an element differed by 0.01 e in the median, and by about 0.3 e at most, in perchlorates, where our DFT code's match a calculation with all the electrons."}, "notes": ["A Bader charge is not an oxidation state: in a salt it's usually smaller, and in an alloy it also counts how the atoms share the space.", "Our own script averages the atoms' charges, and gives any maximum of the density on a bond between two like atoms of a non-metal or metalloid to those atoms."], "caution": "The crystal's structure or ground state is in some doubt; see the notes after the results.", "structure": {"cell": {"a": 6.032}, "sites": [["In", "4e", 0.246, 0.246, 0.246], ["As", "3c", 0, 0.5, 0.5], ["P", "1a", 0, 0, 0]], "relaxed_in": "r²SCAN+rVV10", "starting_structure": "an ordered model of a disordered alloy, made by putting other elements into a structure from the Materials Project or the Crystallography Open Database and relaxing it with the learned potential PET-OMat"}, "values": {"mean_charges_e": {"In": 0.87, "As": -0.84, "P": -0.95}, "mean_basin_volumes_Å3": {"In": 22.9, "As": 32.5, "P": 30.4}}, "ground_state": {"method": "r²SCAN+rVV10", "program": "our DFT code", "energy_above_hull_meV_per_atom": 3, "magnetic_order": "none"}, "notes_on_the_results": {"notes": ["The remaining notes are on the crystal's structure and ground state.", "In r²SCAN+rVV10, a gap as narrow as this crystal's is often half the real one, or less."]}, "run_times": {"this_property": ["Our DFT code, r²SCAN+rVV10 single point with Bader charges (8 atoms, 256 k-points): 11 s on 4 vCPUs (AMD EPYC)."]}}